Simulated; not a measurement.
{"title": "Co-reactant's ligand exchange, on β-Si₃N₄(0001) with 6.0 NH₂ and 6.0 NH per nm²: first SiCl₄ binds at N–H and loses Cl as HCl; and in this step NH₃ replaces the grafted group's Cl with NH₂, releasing HCl", "sort": "co-reactant's ligand exchange", "process": "Steps of this sort occur in a co-reactant's half-cycle of atomic layer deposition. These molecules and this surface are one of many combinations that were calculated for comparison, and need not be a working process.", "equation": "N–SiCl₃* + NH₃ → N–SiCl₂(NH₂)* + HCl", "notation": "A star marks what is bound to the surface. The atoms before a grafted atom count the surface's hydrogens that its ligands have taken, and it may be bonded to more.", "surface": "β-Si₃N₄(0001) with 6.0 NH₂ and 6.0 NH per nm², carrying the product of N–H* + SiCl₄ → N–SiCl₃* + HCl. Its Si atom is bonded to one NH of the face's own", "molecules": ["SiCl₄, silicon tetrachloride", "NH₃, ammonia", "HCl, hydrogen chloride"], "series": [{"series": "on several surfaces: first SiCl₄ binds at X–H and loses Cl as HCl; and in this step NH₃ replaces the grafted group's Cl with NH₂, releasing HCl", "what_changes": "the surface", "here": "β-Si₃N₄(0001) with 6.0 NH₂ and 6.0 NH per nm²"}, {"series": "on β-Si₃N₄(0001) with 6.0 NH₂ and 6.0 NH per nm²: first MCl₄ binds at N–H and loses Cl as HCl; and in this step NH₃ replaces the grafted group's Cl with NH₂, releasing HCl", "what_changes": "the central atom M", "here": "Si"}, {"series": "on β-Si₃N₄(0001) with 6.0 NH₂ and 6.0 NH per nm²: first SiL₄ binds at N–H and loses L as HL; and in this step NH₃ replaces the grafted group's L with NH₂, releasing HL", "what_changes": "the ligand L", "here": "Cl"}, {"series": "on β-Si₃N₄(0001) with 6.0 NH₂ and 6.0 NH per nm²: first a precursor of Si binds at N–H and loses Cl as HCl; and in this step NH₃ replaces the grafted group's Cl with NH₂, releasing HCl", "what_changes": "the rest of the precursor", "here": "SiCl₄"}, {"series": "on β-Si₃N₄(0001) with 6.0 NH₂ and 6.0 NH per nm²: first SiCl₄ binds at N–H and loses Cl as HCl; and in this step HY replaces the grafted group's Cl with Y, releasing HCl", "what_changes": "the molecule HY", "here": "NH₃"}, {"series": "on β-Si₃N₄(0001) with 6.0 NH₂ and 6.0 NH per nm²: first SiCl₄ binds at N–H and loses Cl as HCl; and in this step NH₃ replaces the grafted group's Cl with NH₂, releasing HCl, with or without a helper, whose own adsorption counts in energies from the gas", "what_changes": "the helping molecule", "here": "none"}, {"series": "on β-Si₃N₄(0001) with 6.0 NH₂ and 6.0 NH per nm²: NH₃ replaces one Cl of grafted SiCl₄ after another", "what_changes": "the number of ligands already replaced", "here": 0}], "method": {"slab": "The slab was cut from the bulk crystal, with five atomic planes. Its lowest layers are held at the bulk's places, and their cut bonds are capped with H. Its top was annealed with the learned potential PET-MAD-S 1.6, and r²SCAN+rVV10 then chose among several forms. The cell has r²SCAN+rVV10's own lattice constants. The crystal's own narrow channels run straight through the slab, to its held back. For this record DFT relaxed all but the 60 held atoms of the slab's 162 (Si₄₆N₆₉H₄₄Cl₃), in a periodic cell of 13.16 by 13.16 Å at 120° (1.50 nm²) that is 27.5 Å high.", "dft": "Plane-wave PAW DFT in our DFT code, with a cutoff of 510 eV (around which the plane waves fade out), the Γ point alone, Gaussian smearing of 0.01 eV and a dipole correction. Each gas is one molecule in a box, at the same cutoff. Structures were converged on r²SCAN+rVV10's own forces, to 0.03 eV/Å unless a doubt says otherwise, by our optimiser, in which a learned potential only chooses the next point. Each energy is then a single point with a search for lower electronic states, magnetic ones included. The values in HSE06-D3(BJ), rev-vdW-DF2, RPBE and ωB97M-V are such single points on r²SCAN+rVV10's structures, and not those methods' own minima or saddles. RPBE has no dispersion term, so can put a state that dispersion binds, as it does a large adsorbed molecule, far too high.", "search": "Paths were searched with the potential PET-MAD (PET-MAD-S 1.6, learned from r²SCAN without spin), with D3(BJ) added. From 12 choices of reacting atoms it relaxed 218 poses with the bonds half made, tried to climb from 32 of them to saddles, and drove the bonds from 20 other starts, and found 32 paths, repeats included. The choices were of these sorts: at the grafted Si, with the molecule's hydrogen going straight to the Cl; at the grafted Si, with the proton brought to an NH bonded to two Si; at the grafted Si, with the proton brought to an NH₂ bonded to one Si. A second learned potential made 177 further searches for saddles and relaxed 200 poses of the adsorbed gas. 8 of the lowest paths were then tried in DFT. The record gives one that runs downhill from the gas if there is one, and otherwise the lowest, preferring those without side reactions. Each saddle has a negative curvature in DFT, and was followed down on both sides. A lower path, or another reaction altogether, may exist. Any barrier between the gas and the path's start wasn't searched for in DFT.", "clusters": "A value “on a cluster” is the slab's in ωB97M-V, plus the named method's less ωB97M-V's on H10Cl3N3Si2, which is cut from each structure around the reacting atoms, with H on its 4 cut bonds. A gas is its own cluster. Those runs are our DFT code's, all-electron and scalar-relativistic, with the functionals in x2c-TZVPPall with added diffuse functions, and with no counterpoise correction. CCSD(T) is on restricted Hartree–Fock orbitals, with a frozen core and frozen natural orbitals, in x2c-TZVPPall, and MP2 adds the step to x2c-QZVPPall with diffuse functions, without extrapolating. Whatever the cluster leaves out, such as most of a molecule's binding by dispersion, stays the hybrid's. As a test of the cut, the change from r²SCAN+rVV10 to ωB97M-V in the barrier differs by 0.00 eV between cluster and slab, or 0% of that value.", "zero_point_terms": "They are harmonic, from the vibrations of 14 atoms at and around the reacting bonds, with all the others held. Each is for r²SCAN+rVV10's own states, and needn't suit a method whose value is between others.", "warnings": "The optimiser's points go through the program's interface for dynamics, which can warn of a trajectory's energy whenever the search jumps to an unrelated structure. A real change of electronic state at a given structure shows against its single point, and is then listed as a doubt."}, "known_errors": ["This sort of step missed our check against measurements. Against 4 measured apparent activation energies, of silanes with silica's OH and of water with Al–CH₃, with zero-point terms added, r²SCAN+rVV10 was off by 0.27 eV on average (31% of their mean size), and too low in 2. On the same structures the error was 0.26 eV (30%) in HSE06-D3(BJ), 0.28 eV (33%) in rev-vdW-DF2, 0.48 eV (56%) in RPBE. Of 5 differences over 0.3 eV between those cases, r²SCAN+rVV10 had the right sign in 3, and was off by 0.45 eV (55%) on average. One reference was measured in supercritical CO₂, and one is our slope through two measured rates. No barrier of a metal precursor, or on a nitride, was checked. As a rough test of energies, one molecule's ligand exchanges in r²SCAN+rVV10 released this share of a whole cycle's measured heat, which includes the film's condensation: 72% for Al₂O₃.", "In 97 random steps of this kind, searched with one potential, a second search with twice the tries found a path more than 0.1 eV lower, or one with no barrier, in 16, where barriers averaged 0.9 eV. Three slower ones hadn't ended, and neither search can find a mechanism that wasn't among its routes.", "On our structures, mostly of non-metals, VASP's single points repeated 133 of r²SCAN+rVV10's barriers to 0.008 eV on average (1% of their mean size), and 159 reaction energies to 0.012 eV (1%). A finer k-mesh moved such values by under 0.01 eV on average (under 1%), and by 0.17 eV at most.", "Energies are electronic ones, extrapolated to no smearing, with no zero-point, thermal or entropy terms and no spin–orbit coupling. They hold for this slab and coverage, and the slab's size wasn't varied for this case."], "reacting_bonds": {"site_and_mechanism": "at the grafted Si, with the proton brought to an NH₂ bonded to one Si (as the search began, since a pair that it drew together doesn't meet on the path)", "bonds_to_form": ["Si159–N163"], "bonds_to_break": ["N163–H164", "Si159–Cl162"], "pairs_that_the_search_drew_together": ["H164–Cl162", "H164–N151"]}, "outcome": "Two saddles were found on the path. The path's largest rise is from the path's end to the products apart.", "values": [{"quantity": "barrier"}, {"quantity": "saddle's energy from the gas"}, {"quantity": "reverse barrier"}, {"quantity": "largest rise", "definition": "Each method's own largest rise from one state to a later one, between the reactants and the products, among the states that it calculated. In r²SCAN+rVV10 it's from the path's end to the products apart.", "eV": {"CCSD(T) on a cluster": 0.96, "HSE06-D3(BJ)": 1.17, "rev-vdW-DF2": 1.05, "RPBE": 0.7, "ωB97M-V": 1.01}, "zero_point_term_to_add_eV": {"r²SCAN+rVV10": -0.17}}, {"quantity": "adsorption energy", "definition": "The energy of the adsorbed complex less that of the reactants apart. It's negative where the gas binds. In that state Si159–N163 formed already, though none of the step's bonds has parted. Only places near the reacting sites were searched.", "eV": {"r²SCAN+rVV10": -0.36, "CCSD(T) on a cluster": -0.32, "HSE06-D3(BJ)": -0.33, "rev-vdW-DF2": -0.28, "RPBE": 0.24, "ωB97M-V": -0.34}, "agreement": "The slab's 4 methods with dispersion agree on the sign, and span 0.08 eV, or 22% of r²SCAN+rVV10's value. RPBE, without dispersion, has the opposite sign to r²SCAN+rVV10.", "zero_point_term_to_add_eV": {"r²SCAN+rVV10": 0.19}}, {"quantity": "reaction energy", "definition": "The energy of the products apart less that of the reactants apart. It's negative where the step releases energy. The surface after was relaxed from this path's end, and may not be in its lowest form.", "eV": {"r²SCAN+rVV10": 0.29, "CCSD(T) on a cluster": 0.25, "HSE06-D3(BJ)": 0.32, "rev-vdW-DF2": 0.28, "RPBE": 0.28, "ωB97M-V": 0.26}, "agreement": "The slab's 4 methods with dispersion agree on the sign, and span 0.06 eV, or 21% of r²SCAN+rVV10's value. RPBE, without dispersion, has the same sign as r²SCAN+rVV10.", "zero_point_term_to_add_eV": {"r²SCAN+rVV10": -0.05}}, {"quantity": "reaction energy before anything leaves", "definition": "The energy of the path's end less that of the reactants apart. At the path's end the acid is a salt, with its proton on N151, 3.4 Å from the halide.", "eV": {"r²SCAN+rVV10": -0.85, "CCSD(T) on a cluster": -0.71, "HSE06-D3(BJ)": -0.86, "rev-vdW-DF2": -0.76, "RPBE": -0.33, "ωB97M-V": -0.76}, "agreement": "The slab's 4 methods with dispersion agree on the sign, and span 0.10 eV, or 12% of r²SCAN+rVV10's value. RPBE, without dispersion, has the same sign as r²SCAN+rVV10.", "zero_point_term_to_add_eV": {"r²SCAN+rVV10": 0.12}}, {"quantity": "desorption energy of what leaves", "definition": "The energy of the products apart less that of the path's end. It includes the surface's relaxation afterwards, and no barrier to it was searched for. At the path's end the acid is a salt, with its proton on N151, 3.4 Å from the halide.", "eV": {"CCSD(T) on a cluster": 0.96, "HSE06-D3(BJ)": 1.17, "rev-vdW-DF2": 1.05, "RPBE": 0.61, "ωB97M-V": 1.01}, "zero_point_term_to_add_eV": {"r²SCAN+rVV10": -0.17}}], "notes": ["Where two minima follow each other on the path, the saddle between them wasn't located. They can differ in conformation or in bonding.", "A separate search over sites and conformers found no product of this equation alone that lies more than 0.05 eV below this path's."], "states": {"about": "All of these are r²SCAN+rVV10's, unless a key names another method. An atom's number is its place in the cell, and a bonded neighbour is any atom within about 1.3 times the sum of the covalent radii, which at a saddle can be a mere contact. Energies count from the surface before the step, with any arriving gas far away. An imaginary wavenumber is from DFT's curvature along a direction that the optimiser's model gave, so its size is a lower limit. Stiff vibrations are the harmonic ones above 1300 cm⁻¹, of the atoms around the reacting bonds alone. A slab's gap and edges are those of the whole thin slab at its k-points, surface states and underside included, so they aren't the material's own. Where a molecule has no bound empty level, its LUMO is a state of its box. The dipole is the whole cell's, and is positive where its positive end is on top.", "in_order": [{"state": "the surface before the step", "is": "a minimum", "lengths_Å": {"Si159–Cl162": 2.05}, "stiff_vibrations_per_cm": [1541, 3004, 3539, 3640], "bonded_neighbours_Å": {"N151": "H157 1.01, H154 1.01, Si92 1.72", "Si159": "N134 1.66, Cl160 2.05, Cl161 2.05, Cl162 2.05", "Cl162": "Si159 2.05"}, "bader_charges_e": {"N151": -1.58, "Si159": 3.08, "Cl162": -0.79}, "gap_eV": {"r²SCAN+rVV10": 3.91, "HSE06-D3(BJ)": 4.47}, "band_edges_from_the_vacuum_eV": {"r²SCAN+rVV10": {"highest_filled": -4.88, "lowest_empty": -0.97}, "HSE06-D3(BJ)": {"highest_filled": -5.48, "lowest_empty": -1.0}}, "dipole_e_Å": 0.24}, {"state": "the arriving gas", "is": "a molecule of NH₃", "lengths_Å": {"N163–H164": 1.01}, "stiff_vibrations_per_cm": [1669, 1671, 3472, 3592, 3593], "bonded_neighbours_Å": {"N163": "H165 1.01, H164 1.01, H166 1.01", "H164": "N163 1.01"}, "bader_charges_e": {"N163": -1.05, "H164": 0.35}, "homo_lumo_gap_eV": {"r²SCAN+rVV10": 6.23, "HSE06-D3(BJ)": 6.76}}, {"state": "the adsorbed complex", "is": "a minimum off the path, the lowest that was found with the gas whole, which may lie at another site", "energy_eV": -0.36, "lengths_Å": {"N163–H164": 1.03, "N163–Si159": 1.95, "H166–N142": 1.92}, "bonded_neighbours_Å": {"N142": "H148 1.01, H146 1.01, Si89 1.74", "Si159": "N134 1.71, N163 1.95, Cl161 2.12, Cl162 2.13, Cl160 2.22", "N163": "H165 1.02, H164 1.03, H166 1.04, Si159 1.95", "H164": "N163 1.03", "H166": "N163 1.04"}, "bader_charges_e": {"N142": -1.54, "Si159": 3.07, "N163": -1.33, "H164": 0.45, "H166": 0.47, "sum over the atoms from the gas": -0.01}, "gap_eV": {"r²SCAN+rVV10": 4.05, "HSE06-D3(BJ)": 4.66}, "dipole_e_Å": -0.17}, {"state": "the path's start", "is": "a minimum", "energy_eV": -0.2, "lengths_Å": {"Si159–N163": 2.01, "N163–H164": 1.04, "Si159–Cl162": 2.12, "H164–Cl162": 3.03, "H164–N151": 1.94}}, {"state": "saddle 1", "is": "a saddle", "energy_eV": 0.13, "lengths_Å": {"Si159–N163": 1.89, "N163–H164": 1.41, "Si159–Cl162": 2.12, "H164–Cl162": 3.51, "H164–N151": 1.23}, "angles_deg": {"H164–N163–Si159": 132, "Cl162–Si159–N163": 88}, "imaginary_wavenumber_per_cm": 633, "bonded_neighbours_Å": {"N151": "H154 1.02, H157 1.03, H164 1.23, Si92 1.81", "Si159": "N134 1.70, N163 1.89, Cl162 2.12, Cl161 2.14, Cl160 2.29", "Cl162": "Si159 2.12", "N163": "H166 1.02, H165 1.02, Si159 1.89", "H164": "N151 1.23"}, "bader_charges_e": {"N151": -1.48, "Si159": 3.06, "Cl162": -0.79, "N163": -1.39, "H164": 0.52}, "gap_eV": {"r²SCAN+rVV10": 4.22, "HSE06-D3(BJ)": 4.83}, "dipole_e_Å": -0.38}, {"state": "intermediate 1", "is": "a minimum", "energy_eV": 0.11, "lengths_Å": {"Si159–N163": 1.84, "N163–H164": 1.69, "Si159–Cl162": 2.13, "H164–Cl162": 3.75, "H164–N151": 1.09}}, {"state": "intermediate 2", "is": "a minimum", "energy_eV": -0.24, "lengths_Å": {"Si159–N163": 1.71, "N163–H164": 4.66, "Si159–Cl162": 2.38, "H164–Cl162": 3.31, "H164–N151": 1.02}}, {"state": "saddle 2", "is": "a saddle", "energy_eV": -0.2, "lengths_Å": {"Si159–N163": 1.7, "N163–H164": 4.51, "Si159–Cl162": 2.75, "H164–Cl162": 3.29, "H164–N151": 1.02}, "angles_deg": {"H164–N163–Si159": 82, "Cl162–Si159–N163": 77}, "imaginary_wavenumber_per_cm": 95, "bonded_neighbours_Å": {"N151": "H164 1.02, H157 1.02, H154 1.06, Si92 1.83", "Si159": "N163 1.70, N134 1.71, Cl160 2.08, Cl161 2.18", "Cl162": "none", "N163": "H166 1.01, H165 1.01, Si159 1.70", "H164": "N151 1.02"}, "bader_charges_e": {"N151": -1.42, "Si159": 3.09, "Cl162": -0.75, "N163": -1.6, "H164": 0.43}, "gap_eV": {"r²SCAN+rVV10": 4.3, "HSE06-D3(BJ)": 4.93}, "dipole_e_Å": -0.33}, {"state": "the path's end", "is": "a minimum", "energy_eV": -0.85, "lengths_Å": {"Si159–N163": 1.7, "N163–H164": 2.35, "Si159–Cl162": 4.74, "H164–Cl162": 3.35, "H164–N151": 1.02}, "bonded_neighbours_Å": {"N151": "H164 1.02, H157 1.03, H154 1.07, Si92 1.82", "Si159": "N134 1.68, N163 1.70, Cl160 2.06, Cl161 2.07", "Cl162": "none", "N163": "H165 1.01, H166 1.02, Si159 1.70", "H164": "N151 1.02"}, "bader_charges_e": {"N151": -1.47, "Si159": 3.13, "Cl162": -0.78, "N163": -1.62, "H164": 0.44}, "gap_eV": {"r²SCAN+rVV10": 4.35, "HSE06-D3(BJ)": 4.96}, "dipole_e_Å": -0.42}, {"state": "the surface after the step", "is": "a minimum", "lengths_Å": {"Si159–N163": 1.69}, "stiff_vibrations_per_cm": [1540, 1594, 3238, 3323, 3508, 3613, 3644], "bonded_neighbours_Å": {"N151": "H157 1.01, H154 1.01, Si92 1.71", "Si159": "N134 1.68, N163 1.69, Cl161 2.07, Cl160 2.08", "N163": "H165 1.01, H166 1.02, Si159 1.69"}, "bader_charges_e": {"N151": -1.6, "Si159": 3.13, "N163": -1.63}, "gap_eV": {"r²SCAN+rVV10": 3.97, "HSE06-D3(BJ)": 4.52}, "band_edges_from_the_vacuum_eV": {"r²SCAN+rVV10": {"highest_filled": -4.89, "lowest_empty": -0.92}, "HSE06-D3(BJ)": {"highest_filled": -5.49, "lowest_empty": -0.97}}, "dipole_e_Å": 0.23}, {"state": "the leaving gas", "is": "a molecule of HCl", "lengths_Å": {"H164–Cl162": 1.28}, "stiff_vibrations_per_cm": [2972], "bonded_neighbours_Å": {"Cl162": "H164 1.28", "H164": "Cl162 1.28"}, "bader_charges_e": {"Cl162": -0.29, "H164": 0.29}, "homo_lumo_gap_eV": {"r²SCAN+rVV10": 7.78, "HSE06-D3(BJ)": 8.29}}]}, "structures": {"about": "Positions in Å of the reacting groups and the atoms that hold them, with the vacuum along +z. The slab is periodic in its plane, so two bonded atoms may be printed a cell apart. The minima and saddles are r²SCAN+rVV10's.", "the path's start": "Si92 7.74 1.38 13.01; N134 8.45 -2.50 14.43; N151 6.79 1.44 14.48; H154 7.37 1.83 15.22; H157 5.98 2.04 14.38; Si159 8.44 -2.34 16.12; Cl160 10.08 -3.76 16.42; Cl161 7.12 -3.54 17.27; Cl162 9.49 -0.79 17.10; N163 6.91 -1.04 16.09; H164 7.00 -0.20 15.48; H165 6.05 -1.51 15.80; H166 6.76 -0.71 17.03", "saddle 1": "Si92 7.76 1.33 12.96; N134 8.40 -2.48 14.43; N151 6.84 1.38 14.51; H154 7.23 2.11 15.09; H157 5.87 1.67 14.33; Si159 8.31 -2.19 16.10; Cl160 9.85 -3.86 16.43; Cl161 6.91 -3.35 17.22; Cl162 9.63 -0.85 17.10; N163 7.05 -0.79 15.99; H164 6.96 0.34 15.15; H165 6.13 -1.22 15.89; H166 7.02 -0.36 16.92", "saddle 2": "Si92 7.76 1.33 12.91; N134 8.47 -2.51 14.46; N151 6.68 1.38 14.39; H154 7.27 1.11 15.24; H157 6.18 2.26 14.49; Si159 8.72 -2.53 16.15; Cl160 10.68 -2.03 16.66; Cl161 8.98 -4.68 16.42; Cl162 8.40 0.18 16.49; N163 7.43 -2.45 17.25; H164 5.97 0.65 14.31; H165 7.33 -3.22 17.89; H166 7.20 -1.55 17.66", "the path's end": "Si92 7.77 1.34 12.95; N134 8.51 -2.50 14.41; N151 6.76 1.49 14.45; H154 7.36 1.98 15.18; H157 5.91 2.03 14.22; Si159 8.43 -2.17 16.06; Cl160 10.28 -2.56 16.90; Cl161 7.13 -3.51 16.96; Cl162 8.76 2.54 16.40; N163 7.82 -0.63 16.41; H164 6.52 0.59 14.87; H165 7.35 -0.56 17.30; H166 8.42 0.19 16.32"}, "run_times": ["search for the lowest product with the learned potential PET-MAD and D3(BJ), 2 runs (164 to 166 atoms): 559 to 723 s each on 16 vCPUs (AMD EPYC).", "first guesses at the step's saddles with the learned potential PET-MAD and D3(BJ), 2 runs (164 to 166 atoms): 548 to 658 s each on 16 vCPUs (AMD EPYC, Intel Xeon).", "relaxations with a learned potential, and not DFT, 3 runs (162 to 166 atoms): 21 to 37 s each on one shared H100.", "checks of the proposed structures with the learned potential PET-MAD and D3(BJ), 3 runs (164 to 166 atoms): 32 to 314 s each on 8 vCPUs (AMD EPYC, Intel Xeon).", "r²SCAN+rVV10 relaxation in our DFT code, with the learned potential PET-MAD choosing the steps, 15 runs (159 to 166 atoms): 33 to 112 s each on 16 vCPUs (AMD EPYC, Intel Xeon).", "r²SCAN+rVV10 single point in our DFT code, with a search for lower electronic states, 21 runs (159 to 166 atoms): 46 to 80 s each on 16 vCPUs (AMD EPYC, Intel Xeon).", "r²SCAN+rVV10 relaxation of a molecule in our DFT code, with the learned potential PET-MAD choosing the steps, 3 runs (2 to 5 atoms): 14 to 18 s each on 8 vCPUs (AMD EPYC).", "r²SCAN+rVV10 single point of a molecule in our DFT code, with a search for lower electronic states, 3 runs (2 to 5 atoms): 14 to 22 s each on 8 vCPUs (AMD EPYC, Intel Xeon).", "search for the step's paths with the learned potential PET-MAD and D3(BJ) (166 atoms): 8,833 s on 16 vCPUs (AMD EPYC).", "searches for saddles and their ends with a learned potential, and not DFT, 3 runs (166 atoms): 28 to 458 s each on one shared H100.", "turning groups about their bonds, with no energies: 4 s on 4 vCPUs (AMD EPYC).", "r²SCAN+rVV10 search for saddles and their ends in our DFT code, with the learned potential PET-MAD choosing the steps, 2 runs (166 atoms): 1,622 to 4,264 s each on 16 vCPUs (AMD EPYC, Intel Xeon).", "rev-vdW-DF2 single point of a molecule in our DFT code, with a search for lower electronic states, 2 runs (2 to 4 atoms): 11 to 17 s each on 8 vCPUs (AMD EPYC, Intel Xeon).", "RPBE single point of a molecule in our DFT code, with a search for lower electronic states, 2 runs (2 to 4 atoms): 7 to 9 s each on 8 vCPUs (AMD EPYC).", "HSE06-D3(BJ) single point of a molecule in our DFT code, with a search for lower electronic states, 2 runs (2 to 4 atoms): 15 to 19 s each on 8 vCPUs (AMD EPYC, Intel Xeon).", "ωB97M-V single point of a molecule in our DFT code, with a search for lower electronic states, 2 runs (2 to 4 atoms): 37 to 38 s each on 8 vCPUs (AMD EPYC).", "rev-vdW-DF2 single point in our DFT code, with a search for lower electronic states (162 atoms): 57 s on 16 vCPUs (AMD EPYC).", "RPBE single point in our DFT code, with a search for lower electronic states (162 atoms): 29 s on 16 vCPUs (AMD EPYC).", "HSE06-D3(BJ) single point in our DFT code, with a search for lower electronic states (162 atoms): 15 s on one H200.", "ωB97M-V single point in our DFT code, with a search for lower electronic states (162 atoms): 53 s on one H200.", "rev-vdW-DF2 single points on 5 structures in our DFT code, with a search for lower electronic states (166 atoms): 253 s on 16 vCPUs (AMD EPYC).", "RPBE single points on 5 structures in our DFT code, with a search for lower electronic states (166 atoms): 210 s on 16 vCPUs (AMD EPYC).", "HSE06-D3(BJ) single points on 5 structures in our DFT code, with a search for lower electronic states (166 atoms): 75 s on one H200.", "ωB97M-V single points on 5 structures in our DFT code, with a search for lower electronic states (166 atoms): 136 s on one H200.", "r²SCAN+rVV10 force constants by finite differences in our DFT code, 6 runs (162 to 166 atoms): 633 to 854 s each on 16 vCPUs (AMD EPYC, Intel Xeon).", "r²SCAN+rVV10 force constants by finite differences in our DFT code, 2 runs (2 to 4 atoms): 29 to 47 s each on 8 vCPUs (AMD EPYC).", "single points of a molecule or a capped cluster in HSE06-D3(BJ), ωB97M-V, r²SCAN+rVV10, in a triple-zeta basis, in our DFT code, 8 runs (2 to 18 atoms): 4 to 18 s each on 8 vCPUs (AMD EPYC).", "CCSD(T) of a molecule or a capped cluster in a triple-zeta basis, with MP2 in a quadruple-zeta one, in our DFT code, 6 runs (14 to 18 atoms): 43 to 107 s each on 16 vCPUs (AMD EPYC, Intel Xeon).", "CCSD(T) of a molecule or a capped cluster in a triple-zeta basis, with MP2 in a quadruple-zeta one, in our DFT code, 2 runs (2 to 4 atoms): 5 to 6 s each on 8 vCPUs (AMD EPYC)."]}